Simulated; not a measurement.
{"formula": "CaAl2", "space_group": "Fd-3m", "property": "the elastic constants, and the bulk, shear and Young's moduli, in a hybrid", "method": {"name": "small strains in a hybrid, starting from the crystal as relaxed in r²SCAN0", "program": "dft", "run_in": "r²SCAN0", "as_run": ["The DFT code strained the relaxed crystal in r²SCAN0. Its stresses are corrected for a coarse k-mesh by runs of r²SCAN. r²SCAN has next to no gap there, so that correction is rough. With unscreened exchange a metal's shear constants may be further off."], "in_general": "The crystal is strained slightly along each independent direction, in the hybrid that relaxed it and its own magnetic order. Each cell's atoms are relaxed on a coarse k-mesh, and r²SCAN's change of stress on a fine one corrects for that, except in a magnetic or correlated insulator, or where a strain nearly closes r²SCAN's gap. The moduli are Hill's means at 0 K. The DFT code relaxes the crystal and each strained cell's atoms, and gives the stresses. Our own scripts combine them and fit the constants."}, "caution": "Some of these results are doubtful; see the notes after them.", "values": {"bulk_modulus_in_GPa": 61, "shear_modulus_in_GPa": 44, "Young's_modulus_in_GPa": 107}, "structure": {"origin_choice": 2, "cell": {"a": 7.997}, "sites": [["Ca", "8a", 0.125, 0.125, 0.125], ["Al", "16d", 0.5, 0.5, 0.5]], "relaxed_in": "r²SCAN0", "starting_structure": "a measured one from the Crystallography Open Database"}, "notes_on_the_results": {"notes": ["The DFT code strained the relaxed crystal in r²SCAN0. Its stresses are corrected for a coarse k-mesh by runs of r²SCAN. r²SCAN has next to no gap there, so that correction is rough. With unscreened exchange a metal's shear constants may be further off.", "Elastic constants in GPa (atoms relaxed under strains of about 2%): C₁₁ = 127, C₁₂ = 28.3, C₄₄ = 41.1.", "A polycrystal, by Hill's mean: bulk modulus 61.1 GPa, shear modulus 44.2 GPa, Young's modulus 107 GPa, Poisson's ratio 0.21.", "With 216 k-points on the coarse mesh in place of 125, the bulk and shear moduli are 60.6 and 35.0 GPa, and single strains' stiffnesses move by up to 30%.", "Held at the hybrid's lattice and not its own, and with its atoms relaxed, r²SCAN gives a bulk modulus of 59.4 GPa and a shear modulus of 44.6 GPa."], "on_the_method": {"caveats": ["With 216 k-points on the coarse mesh in place of 125, the bulk and shear moduli are 60.6 and 35.0 GPa, and single strains' stiffnesses move by up to 30%."]}}, "run_times": {"this_calculation": ["r²SCAN relaxation in a fixed cell for the elastic constants, 3 runs (6 atoms, 12×12×12 k-mesh): from 3 s (1 step) to 24 s (3 steps) on 16 vCPUs, summing to 34 s.", "r²SCAN0 relaxation in a fixed cell for the elastic constants, 2 runs (6 atoms, 5×5×5 k-mesh, 3 steps): 70 to 71 s each on 16 vCPUs (AMD EPYC).", "r²SCAN single point for the elastic constants, 4 runs (6 atoms): from 3 s (5×5×5 k-mesh) to 3 s (6×6×6 k-mesh) on 4 vCPUs (Intel Xeon), summing to 12 s.", "r²SCAN single point for the elastic constants, 2 runs (6 atoms, 12×12×12 k-mesh): 4 to 5 s each on 16 vCPUs (AMD EPYC).", "r²SCAN0 single point for the elastic constants, 2 runs (6 atoms, 6×6×6 k-mesh): 22 to 52 s each on 16 vCPUs.", "Together these used 70 vCPU-minutes."]}}